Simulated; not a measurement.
{"compound": "Al(C5Me5)2H", "formula": "C20H31Al", "g_per_mol": 298.4, "ligands_with_charges_guessed_from_their_bond_lengths": {"C5Me5": "Cc1c(C)c(C)[c-](C)c1C, bound 1 by 2 C, 1 by 3 C", "H": "[H-], bound by 1 H"}, "crystal": "The start is a measured structure (at 100 K, Chelladurai Ganesamoorthy et al., 2013, doi:10.1039/c3cc38584a; COD 7109038). As it's used here, it's in Pbca and is made of molecules, with 8 C20H31Al in a primitive cell.", "method": "Plane-wave PAW DFT in VASP 6.6.1, at 520 eV, without spin–orbit coupling. rev-vdW-DF2 relaxed the crystal, with its cell and in its starting symmetry unless a mode at Γ proved clearly unstable, and the free molecule. r²SCAN-D4, r²SCAN+rVV10 and, in all but the dearest crystals, PBE0-D4 are single points on those structures. The compound is taken to stay this crystal and to evaporate whole: melting, other crystal forms, the loss of a ligand and decomposition weren't calculated, so a value doesn't show that it can be sublimed. Each molecule is in a cube that keeps it over 9 Å from its images, with a dipole correction. The crystal's k-mesh is 2×1×1 for its energies, in a primitive cell of 12.6×14.9×19.4 Å, and repeats over at least 10.5 Å for its relaxation. PBE0's exact exchange is cut off at 7 Å in both phases. No larger or smaller molecule was tried in the vapour. Its vibrations weren't calculated, so it has no vapour pressure, and the crystal's stability is untested.", "known_errors": ["In a check against measurements, rev-vdW-DF2 met our marks for enthalpies and temperatures, but missed our mark for changes between like compounds. They're mostly halides, carbonyls, cyclopentadienyls and β-diketonates, with no amide or alkoxide. Some vibrations, single points and gases' shapes were redone after its first scores.", "On 69 measured crystals the enthalpy's mean error was 13% in rev-vdW-DF2, 13% in r²SCAN-D4, 19% in r²SCAN+rVV10 and 11% in PBE0-D4, with biases of +8%, +3%, +17% and +3%. Part of that is the measurements', as two of one compound differ by 13% on average, in the 39 that have several. In rev-vdW-DF2 the change between 92 like pairs was off by 14 kJ/mol (81% of its mean size), with the right sign in 40 of the 53 changes of 10 kJ/mol or more.", "On 29, the kelvins at which a measured pressure is reached were off by 8%, 12%, 8% and 12%, in that order of methods, and the pressures by a mean 1.0, 1.6, 1.0 and 1.7 powers of ten. For the 16 metal-organics, hypothetical packings included, log10 of the calculated pressure over the measured one averaged +1.2, +1.9, +0.1 and +2.4, and 9 M(acac)3's entropies of sublimation were 12 to 20% too high, which r²SCAN+rVV10's high enthalpies offset.", "Hypothetical packings were off by 24% in 25 enthalpies and 15% in 6 temperatures, in rev-vdW-DF2. The worst temperature, ZrBr4's, was off by -44%.", "A second DFT program, our DFT code, repeated 44 early crystals' static energies on the same structures. It differed by a mean 1.5% in r²SCAN+rVV10, but was always lower in rev-vdW-DF2: by 4 to 7% for compounds with carbon, and by up to 18% for halides.", "In small crystals, 680 eV (six tested) or finer grids (five) moved the static energies by 0.6% at most. Another 3 Å on the least vacuum and the mesh's least repeat (eleven) moved them by up to 0.3%, or 2% in SbI3. A larger cell for the vibrations moved six crystals' entropies by up to 1.6%, and their lowest optical modes by up to 7%, but in 39 whose first cell had forces of over 0.04 eV/Å it moved the entropy by up to 6%, and in 17 of those a low mode by 10 to 58%. ", "For a random 30 early molecules of over 35 atoms, a longer search of the gas's shapes, from another seed, gained at most 0.6 kJ/mol (0.3% of the static energy). "], "spin": {"net_unpaired_electrons": "0", "about": "No other spin of the crystal's own molecule was calculated."}, "sublimation": [{"change": "Al(C5Me5)2H, crystal → Al(C5Me5)2H, gas", "static_energy_kJ_per_mol": {"rev-vdW-DF2": 115.8, "r²SCAN-D4": 101.1, "r²SCAN+rVV10": 117.6, "PBE0-D4": 96.1, "range": "21.5 kJ/mol, 20% of their mean size"}, "enthalpy_at_298_K_kJ_per_mol_guessed_as_2RT_less": {"rev-vdW-DF2": 110.8, "r²SCAN-D4": 96.2, "r²SCAN+rVV10": 112.6, "PBE0-D4": 91.1, "range": "21.5 kJ/mol, 21% of their mean size"}}], "parts_of_the_first_static_energy_kJ_per_mol": {"parting_the_rigid_molecules_in_rev-vdW-DF2": 122.1, "their_relaxing_in_the_gas_in_rev-vdW-DF2": -6.3, "the_D4_term_of_r²SCAN-D4": 71.4, "the_D4_term_of_PBE0-D4": 112.9}, "in_rev-vdW-DF2": {"mean_bonds_Å": {"measured": {"Al–C": 2.225}, "relaxed_crystal": {"Al–C": 2.229}, "gas": {"Al–C": 2.272}}, "crystal": {"density_g_per_cm3": 1.089, "short_contacts_between_molecules_Å": {"C···H": 2.64, "H···H": 2.08, "C···C": 3.53}, "space_group": "Pbca", "hall_symbol": "-P 2ac 2ab", "cell_Å_and_degrees": [12.63, 14.9, 19.353, 90.0, 90.0, 90.0], "fractional_sites": "Al 0.3173 0.3350 0.6160; C 0.4776 0.4246 0.6917; C 0.5167 0.3537 0.6502; C 0.3923 0.3920 0.7318; C 0.1347 0.3627 0.5612; C 0.2019 0.3572 0.5028; C 0.5119 0.5203 0.6844; C 0.5965 0.3642 0.5935; C 0.3229 0.4456 0.7792; C 0.0625 0.4381 0.5812; C 0.2213 0.4286 0.4500; C 0.4916 0.1805 0.6463; C 0.3156 0.2331 0.7598; C 0.0834 0.2587 0.6637; C 0.3467 0.2474 0.4583; C 0.2446 0.1305 0.5810; C 0.4579 0.2743 0.6650; C 0.3780 0.2984 0.7167; C 0.1507 0.2848 0.6030; C 0.2620 0.2767 0.5077; C 0.2281 0.2287 0.5683; H 0.5991 0.5264 0.6844; H 0.4818 0.5627 0.7265; H 0.4838 0.5496 0.6351; H 0.6134 0.3001 0.5674; H 0.6722 0.3915 0.6127; H 0.5679 0.4118 0.5537; H 0.3486 0.4406 0.8337; H 0.2401 0.4224 0.7771; H 0.3232 0.5175 0.7656; H 0.0654 0.4936 0.5439; H 0.0828 0.4658 0.6325; H 0.9794 0.4152 0.5847; H 0.1582 0.4796 0.4500; H 0.2256 0.4004 0.3973; H 0.2970 0.4639 0.4597; H 0.4297 0.1308 0.6575; H 0.5624 0.1610 0.6765; H 0.5133 0.1738 0.5913; H 0.2435 0.2641 0.7814; H 0.3632 0.2082 0.8037; H 0.2909 0.1736 0.7301; H 0.1189 0.2039 0.6938; H 0.0052 0.2349 0.6459; H 0.0687 0.3153 0.6992; H 0.3923 0.3054 0.4390; H 0.3138 0.2124 0.4128; H 0.4037 0.2014 0.4830; H 0.3199 0.1065 0.5594; H 0.1809 0.0915 0.5558; H 0.2426 0.1121 0.6361; H 0.3380 0.4342 0.5909"}, "gas": {"Al(C5Me5)2H": {"search": "The learned potential OrbMol-v2 relaxed 32 shaken starts, with any groups turned, and no other isomer tried. DFT relaxed the shape that it has in the crystal's start, and the potential's lowest. They ended within 0.3 kJ/mol.", "ligand_atoms_at_bonding_distance": "Al has 6 C and 1 H", "dipole_D": 1.46, "structure_Å": "Al -0.080 -0.146 -0.058; C 2.759 -0.821 -0.001; C 2.211 -0.483 1.255; C 2.418 0.185 -0.932; C -2.366 -1.287 0.064; C -2.152 -0.225 0.986; C 3.440 -2.112 -0.332; C 2.286 -1.332 2.488; C 2.746 0.152 -2.394; C -2.525 -2.737 0.394; C -2.286 -0.294 2.480; C 1.163 1.674 2.274; C 1.442 2.595 -0.749; C -2.228 -1.623 -2.487; C -2.060 2.376 0.753; C -1.832 1.572 -2.324; C 1.511 0.756 1.134; C 1.643 1.183 -0.268; C -2.226 -0.779 -1.252; C -1.912 0.979 0.226; C -1.926 0.611 -1.174; H 2.714 -2.882 -0.652; H 3.982 -2.517 0.536; H 4.165 -1.989 -1.150; H 1.919 -2.356 2.302; H 1.692 -0.909 3.311; H 3.325 -1.426 2.848; H 3.836 0.192 -2.561; H 2.301 1.001 -2.932; H 2.385 -0.775 -2.874; H -3.357 -3.185 -0.173; H -2.730 -2.896 1.462; H -1.614 -3.309 0.137; H -3.336 -0.153 2.795; H -1.692 0.486 2.979; H -1.954 -1.265 2.877; H 0.440 2.447 1.980; H 2.067 2.198 2.636; H 0.738 1.131 3.133; H 2.339 3.206 -0.541; H 0.596 3.090 -0.252; H 1.262 2.640 -1.834; H -2.189 -1.014 -3.401; H -3.138 -2.244 -2.541; H -1.366 -2.315 -2.504; H -1.747 2.461 1.803; H -3.122 2.680 0.707; H -1.493 3.114 0.167; H -1.257 2.471 -2.059; H -2.835 1.909 -2.641; H -1.348 1.118 -3.202; H 0.291 -1.624 -0.486"}}}, "run_times": ["r²SCAN single point on a molecule, to choose its spin, in VASP (52 atoms): 82 s on 16 vCPUs (AMD EPYC).", "rev-vdW-DF2 relaxation of a crystal and its cell in VASP (416 atoms): 3,130 s on 32 vCPUs (AMD EPYC).", "single points on a crystal, up to r²SCAN+rVV10, in VASP (416 atoms): 2,010 s on 32 vCPUs (AMD EPYC).", "single points on a crystal, up to PBE0, in VASP (416 atoms): 6,528 s on 32 vCPUs (AMD EPYC).", "rev-vdW-DF2 single point on a molecule in its crystal's shape, in VASP (52 atoms): 107 s on 16 vCPUs (AMD EPYC).", "a search of a molecule's shapes, with the learned potential OrbMol-v2 (52 atoms): 217 s on 8 vCPUs (AMD EPYC).", "rev-vdW-DF2 relaxation of a molecule in VASP, 2 runs (52 atoms): 1,110 to 1,821 s each on 16 vCPUs (AMD EPYC).", "single points on a molecule, up to r²SCAN+rVV10, in VASP (52 atoms): 436 s on 16 vCPUs (AMD EPYC).", "single points on a molecule, up to PBE0, in VASP (52 atoms): 226 s on 16 vCPUs (AMD EPYC)."]}